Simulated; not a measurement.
{"formula": "PbYCuSe2S", "space_group": "Cmcm", "property": "refractive index and optical absorption", "method": {"name": "r²SCAN with spin–orbit coupling, by independent particles, with the shift that would give HSE06's gap without the coupling, and without excitons, local fields or phonons", "program": "dft", "known_error": "In our tests it missed 15 measured gaps of compounds of Tl, Pb or Bi by 0.4 eV on average, mostly too low, and eight refractive indices were 4% too high."}, "notes": ["Each transition is smeared by 0.1 eV, which limits how well an onset is placed.", "The remaining notes are on the crystal's structure and ground state.", "r²SCAN puts Cu's and Ag's filled d levels too high, so such a compound's gap is typically 0.6 to 1.1 eV too narrow, and can close.", "With spin–orbit coupling a gap in r²SCAN is usually too narrow, so it needn't be nearer the real one than the gap without."], "values": {"refractive_index_at_long_wavelengths": 3.09, "electronic_permittivity": 9.56, "refractive_index_at_589_nm": 3.74, "refractive_index_at_589_nm_by_polarisation": {"along a": 3.87, "along b": 3.69, "along c": 3.65}, "birefringence_at_long_wavelengths": 0.096, "birefringence_at_589_nm": 0.226, "abbe_number": null, "onset_of_direct_absorption_at_1_per_μm_eV": 2.23, "onset_above_band_gap_eV": 0.3, "onset_of_direct_absorption_at_10_per_μm_eV": 2.39, "direct_absorption_at_589_nm_per_μm": 0, "efficiency_of_an_ideal_solar_cell_0.5_μm_thick_by_direct_absorption_percent": 14.9}, "structure": {"cell": {"a": 4.019, "b": 13.428, "c": 10.286}, "sites": [["Pb", "4c", 0, 0.2564, 0.25], ["Y", "4a", 0, 0, 0], ["Cu", "4c", 0, 0.5255, 0.25], ["Se", "8f", 0, 0.3576, 0.5664], ["S", "4c", 0, 0.9294, 0.25]], "relaxed_in": "r²SCAN", "starting_structure": "a calculated one from the Open Quantum Materials Database"}, "ground_state": {"method": "r²SCAN", "program": "dft", "energy_above_hull_meV_per_atom": 12, "magnetic_order": "none"}, "notes_on_the_results": {"notes": ["Every transition is moved up by 0.65 eV, which without the coupling would make the least direct gap 2.48 eV, as in HSE06. The coupling narrows r²SCAN's least direct gap by 0.25 eV, to 1.58 eV, which the shift makes 2.23 eV. It narrows r²SCAN's band gap by 0.42 eV, and the same change turns the 2.35 eV in HSE06 into 1.93 eV.", "The polarisations' onsets lie close together: their spread, from where one reaches 1 per μm to where all do, is 0.07 eV.", "Up to 9 eV, the mean ε₂, smoothed by 0.1 eV, has peaks of 11 at 2.9 eV and 14 at 4.4 eV.", "The mean index rises by 0.6834 from 656 to 486 nm, for an Abbe number of 4.0, which doesn't count, since the crystal absorbs at or near those wavelengths.", "Sunlight (AM1.5G) offers 16.2 mA/cm² above the band gap of 1.93 eV, of which a film 500 nm thick on a mirror, with no reflection at its front, absorbs 10.0 by direct transitions. With only the radiative loss of a perfect absorber with that gap, a film's efficiency would be 14.9%. With so indirect a gap a real film also absorbs with a phonon's help, as silicon does, and could be far more efficient.", "Without the coupling, by the same functional and shift, absorption would reach 1 per μm at 2.52 eV, which is 0.17 eV above its band gap of 2.35 eV; the spread between polarisations would be 0.16 eV; the index at 589 nm would be 3.36; a film's efficiency would be 11.2%."]}, "run_times": {"this_property": ["r²SCAN single point, 2 runs (12 atoms): 11 s (48 k-points) and 18 s (144 k-points) on 4 vCPUs (Intel Xeon).", "HSE06 single point with band energies (12 atoms, 48 k-points, bands at 2 k-points): 35 s on 16 vCPUs (Intel Xeon).", "r²SCAN+SOC single point with band energies (12 atoms, 48 k-points, with a search for the band edges over many further k-points): 23 s on 16 vCPUs (Intel Xeon).", "r²SCAN+SOC single point with independent-particle optics (12 atoms, 96 k-points, 2,592-point k-mesh for the optics, 288 bands): 26 min on 16 vCPUs (Intel Xeon).", "r²SCAN single point with independent-particle optics (12 atoms, 96 k-points, 2,592-point k-mesh for the optics, 144 bands): 44 s on 16 vCPUs (AMD EPYC).", "r²SCAN single point with independent-particle optics (12 atoms, 81 k-points, 144 bands, k·p interpolation between the k-points): 83 s on 4 vCPUs (Intel Xeon).", "Together these used 7.5 vCPU-hours."]}}